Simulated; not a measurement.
{"formula": "CrMoSiO6", "space_group": "P4_2nm", "property": "lattice thermal conductivity", "of": {"temperature_K": 300}, "method": {"name": "the phonons' Boltzmann equation with three-phonon, four-phonon and isotope scattering but none by spins, and wave-like tunnelling between branches, on forces from r²SCAN+U", "program": "The DFT code, phono3py 4.13 and FourPhonon 1.3, with our own scripts for the force constants", "known_error": "In our test of r²SCAN near 300 K on 44 crystals that are bonded in three dimensions, it lay typically 13% above single crystals' measured values and 50% above polycrystals', and one in ten was off by a factor of 2. None of those was a metal or a magnet, or held hydrogen."}, "notes": ["Cr and Mo are ordered here on sites with like surroundings, over which a real sample may mix them at random. The conductivity is the ordered model's. Scattering by disorder is left out, so the disordered alloy's may be several times lower, above all where it mixes unlike masses.", "The conductivity is a mean over directions, for the perfect lattice as it is at 0 K, whether or not that survives to this temperature.", "The force constants were fitted to the forces in 78 randomly displaced supercells, with Born charges found by perturbation theory with PBEsol+U, on the crystal as relaxed in that, with a U of 2.8 eV on Cr and 4.38 eV on Mo.", "The forces are those of the antiferromagnetic state that was calculated, at 0 K. Heat that the spins carry is left out, and so is their scattering of phonons. That scattering would lower the lattice's part, above all where the spins are disordered. In our test at 300 K, MnF₂, MnO and MnTe, and NiO and Fe₂O₃ with a U, came out at 0.7 to 1.4 times their measured conductivities, but Cr₂O₃ at 3.4 times.", "The strongest bonds set the cubic forces' share, which says little of a loosely held atom.", "The carriers' medians are weighted by the heat that each mode carries, and that of the free path needn't be the product of the other two. These medians follow whichever modes still carry the heat, so more scattering can raise them.", "Branches are counted from the lowest at each wavevector.", "The phonons' mesh has 405 wavevectors, and a listed mode's share of the heat is that of all its equivalent wavevectors together. The modes nearest Γ also stand for the longer waves that the mesh misses, so their shares, and those of the lowest frequencies, depend on the mesh.", "Tunnelling between branches is in the conductivity, and is left out of the shares of the heat and of the medians.", "The grains' walls are taken to scatter every phonon. The values by axis within one grain include tunnelling.", "An element's sites are numbered in the order in which the structure lists them.", "The heat capacity and the diffusivity too are the vibrations' alone.", "Wavevectors q are in the reciprocal axes of the conventional cell.", "The remaining notes are on the crystal's structure and ground state.", "The gap in r²SCAN+U may be too narrow, but a U on Mo or W can also open a gap in a crystal that is really a metal.", "r²SCAN+U can choose the wrong magnetic order, or give one to a crystal that really has none."], "structure": {"cell": {"a": 4.44, "c": 8.721}, "sites": [["Cr", "2a", 0, 0, 0], ["Mo", "2a", 0, 0, 0.3297], ["Si", "2a", 0, 0, 0.6632], ["O", "4c", 0.1881, 0.1881, 0.5087], ["O", "4c", 0.1908, 0.1908, 0.816], ["O", "4c", 0.2159, 0.2159, 0.1623]], "relaxed_in": "r²SCAN+U (U = 1 eV on Cr and 2.7 eV on Mo)", "starting_structure": "a calculated one from the Alexandria database"}, "values": {"conductivity_W_per_m_K": 31, "conductivity_by_axis_W_per_m_K": {"a": 31, "b": 31, "c": 31}, "isotopically_pure_conductivity_W_per_m_K": 32, "conductivity_in_100_nm_grains_W_per_m_K": 14, "conductivity_by_axis_within_one_100_nm_grain_W_per_m_K": {"a": 15, "b": 15, "c": 13}, "frequency_below_which_heat_is_carried_in_100_nm_grains_cm-1": {"50%": 147, "90%": 311}, "percent_of_heat_by_the_lowest_three_branches_in_100_nm_grains": 58, "lattice_thermal_diffusivity_mm2_per_s": 11, "isochoric_heat_capacity_MJ_per_m3_K": 2.89, "heat_carriers": {"median_free_path_nm": 120, "median_speed_km_per_s": 4.7, "median_lifetime_ps": 24, "percent_of_heat_capacity_that_carries_half_the_heat": 0.76}, "frequency_below_which_heat_is_carried_cm-1": {"50%": 102, "90%": 226}, "percent_of_heat_by_frequency_cm-1": {"0 to 50": 13, "50 to 100": 36, "100 to 150": 24, "150 to 200": 13, "200 to 250": 5, "250 to 300": 3, "300 to 350": 2, "over 350": 3}, "percent_of_heat_by_branch": {"1": 36, "2": 20, "3": 21, "4": 4, "5": 7, "6": 2, "7 to 54": 11}, "modes_that_carry_the_most_heat": [{"branch": 3, "at": "q = (1/9, 0, 0)", "equivalent_wavevectors": 4, "frequency_cm-1": 70, "speed_km_per_s": 8.2, "lifetime_ps": 50, "percent_of_heat": 5.0}, {"branch": 1, "at": "q = (1/9, 0, 0)", "equivalent_wavevectors": 4, "frequency_cm-1": 45, "speed_km_per_s": 5.2, "lifetime_ps": 120, "percent_of_heat": 5.0}, {"branch": 3, "at": "q = (1/9, 0, 1/5)", "equivalent_wavevectors": 8, "frequency_cm-1": 104, "speed_km_per_s": 9.0, "lifetime_ps": 24, "percent_of_heat": 4.6}, {"branch": 3, "at": "q = (0, 0, 1/5)", "equivalent_wavevectors": 2, "frequency_cm-1": 74, "speed_km_per_s": 9.6, "lifetime_ps": 68, "percent_of_heat": 4.1}, {"branch": 1, "at": "q = (1/9, 0, 1/5)", "equivalent_wavevectors": 8, "frequency_cm-1": 55, "speed_km_per_s": 4.7, "lifetime_ps": 74, "percent_of_heat": 4.0}, {"branch": 1, "at": "q = (1/9, 1/9, 0)", "equivalent_wavevectors": 4, "frequency_cm-1": 45, "speed_km_per_s": 3.8, "lifetime_ps": 210, "percent_of_heat": 3.8}, {"branch": 1, "at": "q = (1/9, 1/9, 1/5)", "equivalent_wavevectors": 8, "frequency_cm-1": 61, "speed_km_per_s": 4.5, "lifetime_ps": 79, "percent_of_heat": 3.5}, {"branch": 1, "at": "q = (0, 0, 1/5)", "equivalent_wavevectors": 2, "frequency_cm-1": 42, "speed_km_per_s": 5.3, "lifetime_ps": 120, "percent_of_heat": 2.3}], "heat_capacity_weighted_anharmonic_linewidth_percent_of_frequency": 0.72, "cubic_forces_at_classical_thermal_displacements_percent_of_harmonic": 12, "four_phonon_percent_of_heat_carrying_phonons_scattering": 2, "tunnelling_percent_of_conductivity": 1}, "ground_state": {"method": "r²SCAN+U", "program": "dft", "energy_above_hull_meV_per_atom": 70, "magnetic_order": "antiferromagnetic"}, "notes_on_the_results": {"notes": ["The conductivity would be 2% higher without four-phonon scattering, and unchanged in the relaxation-time approximation.", "Our own correction for the longest sound waves, which phono3py's mesh samples poorly, gives 17% of the conductivity.", "By the fitted force constants, the lowest optical mode at Γ is 156 cm⁻¹, moving the atoms mostly perpendicular to c, with 78% of its kinetic energy on Mo; and the lowest mode of the waves that double the cell, at Z, is 96 cm⁻¹, moving the atoms mostly perpendicular to c, with 40% of its kinetic energy on Mo, 31% on O (12% on O2) and 19% on Cr. A mode can be low because its atoms are heavy, so these shares needn't show which atom is held most loosely.", "A separate calculation of its harmonic spectrum, by frozen waves, found no imaginary mode at its own wavevectors."]}, "run_times": {"this_property": ["Drawing of randomly displaced supercells: 2 s on 4 vCPUs (Intel Xeon).", "r²SCAN+U single point, 82 runs (spin-polarised): from 18 s (54 atoms, 12 k-points) to 3.0 min (90 atoms, 3×3×3 k-mesh) on 16 vCPUs, summing to 73 min.", "PBEsol+U single point, 5 runs (18 atoms, spin-polarised): from 13 s (36 k-points, light settings) to 80 s (216 k-points) on 4 vCPUs (Intel Xeon), summing to 3.1 min.", "PBEsol+U search for the lowest filling of the orbitals, 2 runs (18 atoms, 18 k-points, spin-polarised, light settings): 22 to 78 s each on 4 vCPUs (Intel Xeon).", "PBEsol+U relaxation (18 atoms, 75 k-points, spin-polarised, 5 steps): 17 s on 16 vCPUs (Intel Xeon).", "PBEsol+U single point with band energies (18 atoms, 216 k-points, bands at 86 k-points, spin-polarised): 31 s on 16 vCPUs (Intel Xeon).", "PBEsol+U single point with band energies (18 atoms, 216 k-points, bands at 12 k-points, spin-polarised): 89 s on 4 vCPUs (Intel Xeon).", "PBEsol+U DFPT permittivity and Born charges with their ground state (18 atoms, 128 k-points, further k-points of its own for the field's response, spin-polarised): 58 s on 16 vCPUs (Intel Xeon).", "phono3py and FourPhonon, phonon Boltzmann transport with three-phonon scattering and randomly sampled four-phonon processes, after a fit of force constants to given forces (18 atoms, 405 three-phonon q-points): 3.8 min on 16 vCPUs (Intel Xeon).", "Together these used 21 vCPU-hours."]}}